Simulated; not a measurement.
{"formula": "C4H6CuN6S2", "space_group": "P2_1/c", "property": "orbital make-up of the electronic states", "method": {"name": "r²SCAN+rVV10, with Löwdin's projections of the states", "program": "our DFT code", "known_error": "In our tests on 61 crystals, our DFT code and VASP agreed within 0.05 eV on a centre and 1 point on a share nine times in ten, but another choice of orbitals often changes a share by 10 to 60% of itself, and typically moves a centre by 0.1 eV, or by 0.3 for an early metal's d and 0.7 for a metal's p."}, "notes": ["Our DFT code projects the states on free atoms' orbitals, made orthogonal by Löwdin's method, and our own script averages over energy, so counts and shares are approximate.", "A shell's centre is the mean energy of the middle 80% of its filled states, over all its element's atoms, and its marks are the means around their 10% and 90% points. Its count includes its share of the bonds, so a formally empty shell has one too.", "Energies are from the valence-band top, and states are counted down to −12 eV. A shell may have gaps between its marks, so its centre is a mean and needn't be a level. Weight in a distant band can pull a mark far out, and the centre too.", "The shares of the highest filled and the lowest empty state are means over any states that are degenerate with them. Those within 0.3 eV can differ, since a flatter band nearby can outweigh that state.", "The rest of the states lies in shells that aren't named, such as most elements' outer s, or in no orbital, as between the atoms. Most metals' empty p shells aren't projected on, so their neighbours' counts and shares take in part of that weight.", "The remaining notes are on the crystal's structure and ground state.", "Without a U, the gap in r²SCAN+rVV10 of a compound with moments on an open d shell can be several times too narrow.", "r²SCAN+rVV10 can choose the wrong magnetic order, or give one to a crystal that really has none."], "caution": "Some of these results are doubtful; see the notes after them.", "structure": {"cell": {"a": 6.69, "b": 3.836, "c": 31.984, "beta": 92.65}, "sites": [["Cu", "4e", 0.243, 0.0101, 0.3747], ["C", "4e", 0.2675, 0.109, 0.7941], ["C", "4e", 0.2643, 0.7404, 0.4618], ["C", "4e", 0.3814, 0.1252, 0.6539], ["C", "4e", 0.3811, 0.2154, 0.1133], ["N", "4e", 0.2254, 0.5579, 0.2576], ["N", "4e", 0.2369, 0.6552, 0.5013], ["N", "4e", 0.438, 0.2158, 0.2981], ["N", "4e", 0.4406, 0.6542, 0.4463], ["N", "4e", 0.4569, 0.0452, 0.3347], ["N", "4e", 0.4582, 0.7333, 0.9075], ["H", "4e", 0.1137, 0.7351, 0.2574], ["H", "4e", 0.1125, 0.7359, 0.5155], ["H", "4e", 0.2532, 0.0724, 0.1001], ["H", "4e", 0.2529, 0.1405, 0.6733], ["H", "4e", 0.3428, 0.613, 0.239], ["H", "4e", 0.3512, 0.5454, 0.5195], ["S", "4e", 0.0709, 0.5534, 0.933], ["S", "4e", 0.0907, 0.0817, 0.8328]], "relaxed_in": "r²SCAN+rVV10", "starting_structure": "a measured one from the Crystallography Open Database"}, "values": {"filled_shells": {"Cu 3d": {"electrons_per_atom": 9.4, "centre_eV": -2.85, "lower_mark_eV": -4.5, "upper_mark_eV": -1.3}, "C 2p": {"electrons_per_atom": 2.2, "centre_eV": -6.3, "lower_mark_eV": -10.0, "upper_mark_eV": -2.1}, "N 2p": {"electrons_per_atom": 3.5, "centre_eV": -5.81, "lower_mark_eV": -10.2, "upper_mark_eV": -1.3}, "H 1s": {"electrons_per_atom": 0.6, "centre_eV": -8.05, "lower_mark_eV": -10.8, "upper_mark_eV": -4.6}, "S 3p": {"electrons_per_atom": 4.4, "centre_eV": -2.78, "lower_mark_eV": -6.3, "upper_mark_eV": -0.6}}, "shares_within_0.3_eV_of_the_valence_band_top_percent": {"N 2p": 40, "S 3p": 27, "Cu 3d": 16, "C 2p": 10, "H 1s": 1, "the rest": 6}, "shares_within_0.3_eV_of_the_conduction_band_bottom_percent": {"Cu 3d": 41, "S 3p": 24, "N 2p": 20, "C 2p": 4, "H 1s": 2, "the rest": 10}, "shares_of_the_highest_filled_state_percent": {"S 3p": 39, "Cu 3d": 24, "N 2p": 23, "H 1s": 2, "C 2p": 2, "the rest": 9}, "shares_of_the_lowest_empty_state_percent": {"Cu 3d": 38, "N 2p": 23, "S 3p": 20, "C 2p": 7, "H 1s": 2, "the rest": 10}}, "ground_state": {"method": "r²SCAN+rVV10", "program": "our DFT code", "energy_above_hull_meV_per_atom": 229, "magnetic_order": "antiferromagnetic"}, "notes_on_the_results": {"notes": ["What a shell has below the lowest energy that is counted, as in the 2s bands of N, O and F, is left out, so its count can be short. That limit may run through a band here, so the marks and centres of C 2p, N 2p and H 1s may depend on it."]}, "run_times": {"this_property": ["Our DFT code, r²SCAN+rVV10 single point with density of states (152 atoms, 63 k-points, 225-point k-mesh for the density of states, spin-polarised): 15 min on 32 vCPUs (Intel Xeon)."]}}